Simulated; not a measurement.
{"step": "Rh(Me-amd)(CO)* → Rh(Me-amd)* + CO*", "covered_by": "Si*, 24 in the cell, or 15.2 a nm²", "abbreviations": {"Me-amd": "N,N'-dimethylacetamidinate, C4H9N2"}, "face": "MnP-type RhSi(011)", "about": "Part of a network of reactions for the thermal atomic layer deposition of RhSi on itself. The slab was cut from the crystal at rev-vdW-DF2's lattice (a = 5.570, b = 3.107, c = 6.393 Å), and is 7.0 Å thick, with its lowest 50% of atoms held and Si outermost. In rev-vdW-DF2 it had the lowest surface energy of 38 endings of 9 low-index faces that aren't polar, each in its smallest cell, at chemical potentials midway between those of the film's equilibria with its two neighbouring solids. In rev-vdW-DF2's tests of this slab with Cl, CO and an adatom, a finer k-mesh than the energies' moved an energy of adsorption by up to 0.02 eV (1.2%), and more held layers by 0.05 eV (3.8%), where the percentages are of those energies' mean size. The film is taken to be this form of the crystal, though it may grow in another, or be amorphous.", "method": "Plane-wave PAW DFT in our DFT code. rev-vdW-DF2 made the structures and vibrations, from starts that learned potentials proposed, and r²SCAN+rVV10, optB88-vdW and RPBE are single points on those structures. optB88-vdW is close kin to rev-vdW-DF2, so their agreement shows little. RPBE has no dispersion, so it binds large fragments too weakly, to the slab and to each other. A star marks what is adsorbed. Energies are electronic, with no zero-point energy unless they say so. PET-MAD ran with D3 dispersion. The slab is Rh48Si48, with its lowest 48 atoms held, in a cell of 1.58 nm² by 27.5 Å, with a dipole correction. Its k-mesh is 2×2 shifted for structures and 2×2 shifted for energies, which are extrapolated from a Gaussian smearing of 0.2 eV. Each energy had a search for lower electronic states. rev-vdW-DF2's also tested for a magnet, and the other methods have spin only where it found one. In a bond or a structure the slab's atoms are marked (s) and the layer's (l), and z is from the slab's highest atom under the layer alone. Atoms count as bonded within 1.22 times the sum of their covalent radii plus 0.1 Å, and hollows of different stacking aren't told apart. Wavenumbers are with the slab held still, so by the reduced mass the stretch of a bond to one of its atoms is too low, by up to about half where that atom is much the lighter. The layer is held still too, so the stretch of a heavy atom's bond to one of its light atoms can be several times too low. The layer serves as the surface. Its atoms stay near their places in the lowest arrangement found in which all touch the slab, and none of the slab's moves by over about 1.8 Å. Each energy is taken against that layer alone. Whatever the equation names is added to the whole layer. Whether such a layer would form, or last at a process's temperature, isn't tested here. Each reactant and product is at its lowest found, in a cell of its own with the whole layer.", "the_layer_alone_in_rev-vdW-DF2": {"copies_by_their_bonds": {"Si to 2 Rh and 1 Si": 8, "Si to 1 Si": 7, "Si to 1 Rh and 1 Si": 5, "Si to 1 Rh and 2 Si": 4}, "contacts_of_bonding_length_between_copies": {"Si–Si": 34}}, "search": "The learned potential PET-MAD began 18 scans and 40 guesses with the bonds half made, and refined the lowest. Another search began from a low pose of Rh(Me-amd)(CO)* that DFT had relaxed, and DFT also tried pulling that apart. DFT tried only the lowest few paths, and a lower one may exist. Moves between sites are taken to be faster than the step.", "known_errors": ["Against 15 barriers of small molecules on Ru, Rh, Ir and NiAl, derived from measurements (three are those of functionals that match molecular beams, one of them RPBE), the mean absolute error was 0.41 eV (46% of the mean size) in rev-vdW-DF2, 0.50 (55%) in r²SCAN+rVV10, 0.35 (39%) in optB88-vdW and 0.16 (18%) in RPBE. On average rev-vdW-DF2 put the 7 from the gas 0.56 eV (77%) too low, the 5 splittings on the surface 0.29 eV (31%) too low and the 3 recombinations 0.28 eV (22%) too high. In rev-vdW-DF2, 29 differences between them of over 0.2 eV (0.87 on average) were 58% off, and 86% had the right sign. So rev-vdW-DF2 missed our pass mark (0.2 eV and 25%, with differences under 50% off and 85% right in sign). RPBE met it. Trends between faces are barely tested. No measured case had a halogen, a precursor or a large ligand, or was on Mo or a silicide.", "In all 26 whole reactions that were checked against tabulated enthalpies (of metal halides, carbonyls and RuO₄), all four methods put the way from the gaseous precursor to the film too far uphill, by a mean 1.6 to 1.9 eV a molecule (47% to 57% of the mean size). Their spread doesn't show this error, and how it's shared among the steps is unknown.", "That check is of clean faces. Among spectators only two values were checked, water's binding among O on Ru and CO's barrier to burning among O on Rh (with 0.44 of a layer, against the measured 0.5), and the mean absolute error was 0.18 eV (20% of the mean size) in rev-vdW-DF2, 0.33 (37%) in r²SCAN+rVV10, 0.18 (21%) in optB88-vdW and 0.27 (30%) in RPBE. These are too few for a pass.", "A lower arrangement may exist. A fragment that is no step's reactant has seldom had such a start.", "Of 161 random states and tops on covered faces, a search twice as long from another seed found one lower by over 0.1 eV for 29 (18%), by 1.12 eV at most, and only a higher one for 25. It found one for 1 of the 2 that had none.", "In 14 random cases with no spin in the narrower cells, VASP's r²SCAN+rVV10 gave the saddles' heights over their two ends within 0.008 eV of this program's on average (1.0% of their mean size), and 0.04 eV at worst."], "outcome": "The top is a saddle that was converged on DFT's forces, with a negative curvature along its mode. DFT relaxations from its two sides gave the structures before and after it. Those could stop at 0.05 eV/Å, so either may be a shelf and no true minimum.", "top_above_the_reactants_eV": {"covered": {"rev-vdW-DF2": 0.94, "r²SCAN+rVV10": 1.14, "optB88-vdW": 0.86, "RPBE": 0.87, "range": "0.28 eV, 29% of their mean size (0.28 eV without RPBE)"}, "clean": {"rev-vdW-DF2": 1.22, "r²SCAN+rVV10": 1.35, "optB88-vdW": 1.19, "RPBE": 1.18}}, "top_above_the_products_eV": {"covered": {"rev-vdW-DF2": 0.29, "r²SCAN+rVV10": 0.49, "optB88-vdW": 0.34, "RPBE": 0.14, "range": "0.35 eV, 111% of their mean size (0.20 eV without RPBE)"}, "clean": {"rev-vdW-DF2": 0.66, "r²SCAN+rVV10": 0.68, "optB88-vdW": 0.65, "RPBE": 0.65}}, "reaction_energy_eV": {"covered": {"rev-vdW-DF2": 0.65, "r²SCAN+rVV10": 0.65, "optB88-vdW": 0.52, "RPBE": 0.73, "range": "0.21 eV, 33% of their mean size (0.13 eV without RPBE)", "signs": "agree"}, "clean": {"rev-vdW-DF2": 0.56, "r²SCAN+rVV10": 0.67, "optB88-vdW": 0.54, "RPBE": 0.53}}, "rise_of_the_top_from_the_clean_face_eV": {"rev-vdW-DF2": -1.01, "r²SCAN+rVV10": -0.94, "optB88-vdW": -1.02, "RPBE": -1.07, "range": "0.13 eV, 13% of their mean size (0.08 eV without RPBE)", "signs": "agree"}, "rates": {"about": "By transition-state theory, at kT/h over the highest in free energy of the top and the two sides, with no tunnelling, diffusion or count of equivalent paths. Where two fragments meet, a constant is per site, and is to be multiplied by both coverages. The adsorbate's atoms vibrate harmonically on a rigid slab, with imaginary modes and those under 50 cm⁻¹ raised to that, which understates the entropy of what is loosely bound. They leave out the layer's own vibrations and the entropy of its arrangements.", "°C": [200, 300, 400], "forward": {"rev-vdW-DF2_zero_point_change_to_the_top_eV": -0.04, "rev-vdW-DF2_prefactor_over_the_top_at_300_°C_per_s": "8.9e+12", "log10_rate_constant_per_s": {"rev-vdW-DF2": [3.3, 5.0, 6.2], "r²SCAN+rVV10": [1.2, 3.3, 4.7], "optB88-vdW": [4.2, 5.8, 6.9], "RPBE": [4.1, 5.7, 6.8], "range": [3.0, 2.5, 2.2], "range_without_RPBE": [3.0, 2.5, 2.2]}}, "backward": {"rev-vdW-DF2_zero_point_change_to_the_top_eV": -0.02, "rev-vdW-DF2_prefactor_over_the_top_at_300_°C_per_s": "2.4e+13", "log10_rate_constant_per_s": {"rev-vdW-DF2": [10.4, 11.0, 11.4], "r²SCAN+rVV10": [8.3, 9.3, 9.9], "optB88-vdW": [9.9, 10.6, 11.1], "RPBE": [12.1, 12.4, 12.6], "range": [3.8, 3.1, 2.7], "range_without_RPBE": [2.1, 1.7, 1.5]}}}, "in_rev-vdW-DF2": {"apart": {"Rh(Me-amd)(CO)*": "Rh to 4 Si; N to 1 Si", "Rh(Me-amd)*": "Rh to 5 Si; N to 1 Si", "CO*": "C to 3 Si; O to 1 Si"}, "along_the_path": {"before": {"eV_against_the_top_on_the_structures_mesh": -0.33, "parting_Rh1–C17_Å": 2.12, "bonded": "Rh to 4 Si; N to 1 Si; C to 1 Si"}, "top": {"eV_against_the_top_on_the_structures_mesh": 0.0, "parting_Rh1–C17_Å": 3.03, "bonded": "Rh to 4 Si; N to 1 Si; C to 1 Si"}, "after": {"eV_against_the_top_on_the_structures_mesh": -0.05, "parting_Rh1–C17_Å": 3.63, "bonded": "Rh to 4 Si; N to 1 Si; C to 1 Si"}}, "at_the_top": {"bonds_to_the_slab_Å": {"Rh1–Si(l)": [2.27, 2.32, 2.34, 2.49], "N12–Si(l)": [1.81], "C17–Si(l)": [1.91]}, "own_bonds_Å": {"Rh1–N6": 2.13, "C2–N6": 1.46, "N6–C7": 1.31, "C7–C8": 1.51, "C7–N12": 1.38, "N12–C13": 1.47, "C17–O18": 1.16}, "bader_charge_e": -1.94, "bader_charges_e": {"Rh1": -0.79, "C2": 0.33, "N6": -1.1, "C7": 1.0, "C8": 0.02, "N12": -1.4, "C13": 0.32, "C17": 0.57, "O18": -1.06}, "work_function_eV": {"the_layer_alone": 4.76, "with_it": 4.01}, "wavenumbers_cm-1": "125i 42 43 75 93 95 119 125 155 166 182 193 204 240 256 283 298 312 329 368 419 527 557 635 817 965 1004 1030 1075 1090 1113 1132 1164 1317 1356 1384 1409 1413 1427 1438 1442 1452 1465 1540 1905 2902 2911 2949 2965 2983 3013 3028 3044 3066", "structure_Å": "Rh1 0.00 0.00 2.73; C2 1.02 1.06 5.48; H3 1.63 0.18 5.26; H4 0.72 1.03 6.54; H5 1.65 1.95 5.31; N6 -0.13 1.05 4.57; C7 -1.15 1.85 4.81; C8 -1.18 2.78 5.99; H9 -1.72 3.70 5.75; H10 -0.17 3.05 6.30; H11 -1.68 2.31 6.85; N12 -2.23 1.85 3.95; C13 -3.45 2.56 4.37; H14 -3.69 2.35 5.42; H15 -3.36 3.65 4.24; H16 -4.29 2.22 3.76; C17 -1.57 -2.38 3.76; O18 -2.16 -2.15 4.73; Si(l) 0.48 1.88 1.45; Si(l) -2.13 0.91 2.41; Si(l) -0.65 -1.14 0.88; Si(l) 2.23 -0.98 2.24; Si(l) -0.98 -3.13 2.10"}}, "doubts": ["Some of these results are doubtful; see the notes after them."], "notes_on_the_results": {"doubts": ["Rh(Me-amd)(CO)* moves an atom of the slab or the layer by 1.3 Å, so it doesn't simply lie on the face as that was cut.", "In rev-vdW-DF2 1 of 5 starts of Rh(Me-amd)(CO)* didn't stay as they were. The lowest of those became Rh(CO)* + Me-amd*, 0.59 eV below the given state, which may be short-lived.", "CO* moves an atom of the slab or the layer by 1.11 Å, so it doesn't simply lie on the face as that was cut.", "The top moves an atom of the slab or the layer by 1.28 Å, so it doesn't simply lie on the face as that was cut."]}, "run_times": ["a search for a fragment's layers with the learned potential PET-MAD (132 atoms): 6,828 s on 16 vCPUs (AMD EPYC).", "anneals by molecular dynamics, and relaxations with a learned potential, and not DFT (120 atoms): 67 s on one shared H100.", "relaxations with a learned potential, and not DFT (120 atoms): 1 s on one shared H100.", "rev-vdW-DF2 relaxation of a slab in our DFT code, 5 runs (120 atoms): 104 to 154 s each on 16 vCPUs (AMD EPYC).", "rev-vdW-DF2 single point on a slab in our DFT code, with a search for lower electronic states, 4 runs (120 to 138 atoms): 88 to 606 s each on 16 vCPUs (AMD EPYC, Intel Xeon).", "a search for a fragment's poses with the learned potential PET-MAD (138 atoms): 2,311 s on 16 vCPUs (Intel Xeon).", "a search for a step's saddles with the learned potential PET-MAD, 2 runs (138 atoms): 2,535 to 4,312 s each on 16 vCPUs (Intel Xeon).", "rev-vdW-DF2 search for a saddle and its ends in our DFT code, with the learned potential PET-MAD choosing the steps, 3 runs (138 atoms): 1,198 to 6,916 s each on 16 vCPUs (Intel Xeon).", "r²SCAN+rVV10 single point on a slab in our DFT code, with a search for lower electronic states, 2 runs (120 to 138 atoms): 208 to 443 s each on 16 vCPUs (AMD EPYC, Intel Xeon).", "optB88-vdW single point on a slab in our DFT code, with a search for lower electronic states, 2 runs (120 to 138 atoms): 79 to 151 s each on 16 vCPUs (Intel Xeon).", "RPBE single point on a slab in our DFT code, with a search for lower electronic states, 2 runs (120 to 138 atoms): 33 to 54 s each on 16 vCPUs (AMD EPYC, Intel Xeon).", "rev-vdW-DF2 force constants of an adsorbate by finite differences in our DFT code, 3 runs (138 atoms): 841 to 2,293 s each on 16 vCPUs (AMD EPYC, Intel Xeon)."]}